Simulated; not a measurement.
{"formula": "LaSc2Zr", "space_group": "Pmmm", "property": "orbital make-up of the electronic states", "method": {"name": "r²SCAN, with Löwdin's projections of the states", "program": "our DFT code", "known_error": "In our tests on 61 crystals, our DFT code and VASP agreed within 0.05 eV on a centre and 1 point on a share nine times in ten, but another choice of orbitals often changes a share by 10 to 60% of itself, and typically moves a centre by 0.1 eV, or by 0.3 for an early metal's d and 0.7 for a metal's p."}, "notes": ["Our DFT code projects the states on free atoms' orbitals, made orthogonal by Löwdin's method, and our own script averages over energy, so counts and shares are approximate.", "A shell's centre is the mean energy of the middle 80% of its filled states, over all its element's atoms, and its marks are the means around their 10% and 90% points. Its count includes its share of the bonds, so a formally empty shell has one too.", "Energies are from the Fermi level, and states are counted down to −12 eV, or −17 for La 5d, Sc 3d and Zr 4d. A shell may have gaps between its marks, so its centre is a mean and needn't be a level. Weight in a distant band can pull a mark far out, and the centre too.", "Densities of states are of both spins, and are converged to about 5%, except beside narrow peaks and in dips. Those at the Fermi level are averaged over about 0.1 eV, so beside a steep edge they take in its tail.", "The rest of the states lies in shells that aren't named, such as most elements' outer s, or in no orbital, as between the atoms. Most metals' empty p shells aren't projected on, so their neighbours' counts and shares take in part of that weight.", "The d shells of La and Sc are wide enough to take in part of the neighbours' states, so their weight in the filled states and at the Fermi level can be too high.", "The f shell of La is empty in the free atom, so its count is mixed in from other states, and its weight in the filled states and at the Fermi level depends much on the projection."], "structure": {"cell": {"a": 3.499, "b": 4.332, "c": 7.122}, "sites": [["La", "1a", 0, 0, 0], ["Sc", "2t", 0.5, 0.5, 0.2813], ["Zr", "1c", 0, 0, 0.5]], "relaxed_in": "r²SCAN", "starting_structure": "a calculated one from the Alexandria database"}, "values": {"filled_shells": {"La 5d": {"electrons_per_atom": 2.8, "centre_eV": -1.17, "lower_mark_eV": -2.4, "upper_mark_eV": -0.3}, "La 4f": {"electrons_per_atom": 0.1, "centre_eV": -0.62, "lower_mark_eV": -1.5, "upper_mark_eV": -0.1}, "Sc 3d": {"electrons_per_atom": 1.7, "centre_eV": -0.93, "lower_mark_eV": -2.0, "upper_mark_eV": -0.2}, "Zr 4d": {"electrons_per_atom": 3.2, "centre_eV": -1.01, "lower_mark_eV": -2.1, "upper_mark_eV": -0.2}}, "states_at_the_fermi_level_per_eV_per_atom": 1.05, "mean_states_per_eV_per_atom_in_ranges_from_the_fermi_level": {"−1.5 to 0 eV": 1.31, "−0.3 to 0 eV": 1.13, "0 to 0.3 eV": 1.28, "0 to 1.5 eV": 1.6}, "shares_at_the_fermi_level_percent": {"Sc 3d": 39, "Zr 4d": 27, "La 5d": 20, "La 4f": 2, "the rest": 12}, "states_at_the_fermi_level_per_eV_per_atom_of_its_element": {"La 5d": 0.84, "La 4f": 0.099, "Sc 3d": 0.81, "Zr 4d": 1.14}}, "ground_state": {"method": "r²SCAN", "program": "our DFT code", "energy_above_hull_meV_per_atom": 110, "magnetic_order": "none"}, "notes_on_the_results": {"notes": ["Within 1.5 eV of the Fermi level the density of states, per eV and atom and averaged over about 0.1 eV, is highest (1.88) at +0.85 eV. Within 1.5 eV of the Fermi level it is lowest (1.02) at −0.05 eV."]}, "run_times": {"this_property": ["Our DFT code, r²SCAN single point with density of states (4 atoms, 400 k-points, 2,565-point k-mesh for the density of states): 46 s on 4 vCPUs (Intel Xeon)."]}}